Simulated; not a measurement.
{"formula": "Y2PtSb", "space_group": "Amm2", "property": "optical response and colour of a metal", "method": {"name": "r²SCAN+rVV10", "program": "dft", "known_error": "In our tests on 21 metals, its reflectance near 633 nm missed the measured one by 4 percentage points in the median, but by 19 to 28 in copper, TiN and AuAl₂, and in an earlier test by 38 in VN."}, "notes": ["The spectrum is that of independent particles, without local fields or spin–orbit coupling. The free electrons' damping isn't calculated, but taken as 0.1 eV. The transitions between bands are smeared by 0.1 eV, and their lifetimes, which would smooth peaks and dips, are left out.", "A reflectance is a flat surface's at normal incidence, and the colour is that of its mirror reflection in daylight. They and ε are means over polarisations. The film is free-standing and has that mean ε, and the sunlight is AM1.5G. The sphere is far smaller than the wavelength, and a value for a range is a mean over photon energy.", "The lowest plasmon is taken as the first energy at which ε₁ rises through zero with an ε₂ under 2, or under 5 if that zero is sharp. The strongest peak of energy loss can lie far higher. Over 8 eV ε₁ often grazes zero, so the plasmon can be many eV wide, and another zero could have counted. Its energy hasn't been tested against measurement."], "values": {"unscreened_plasma_energy_of_free_electrons_eV": 3.23, "least_unscreened_plasma_energy_over_polarisations_eV": 2.31, "polarisation_of_plasmon_and_onset": "along b", "lowest_plasmon_eV": 13.71, "interband_onset_eV": null, "reflectance_percent": {"450 nm": 50, "550 nm": 43, "633 nm": 45, "650 nm": 44}, "permittivity_at_633_nm": {"ε1": 10, "ε2": 16}, "interband_ε2": {"0.5 eV": 13, "0.75 eV": 16, "1 eV": 12, "1.25 eV": 13, "1.5 eV": 12, "2 eV": 16, "3 eV": 14, "5 eV": 9.2}, "colour_CIELAB": {"L*": 72, "a*": 2, "b*": -5, "C*": 6}, "sunlight_absorbed_by_an_opaque_piece_percent": 54, "daylight_through_a_10_nm_film_percent": 27, "width_of_hyperbolic_range_eV": 0.07, "absorption_of_a_small_sphere_in_water_um2_per_um3": {"400 to 700 nm": 12, "700 to 1350 nm": 6.6}, "mean_interband_ε2_from_800_to_2500_nm": 14}, "structure": {"cell": {"a": 4.277, "b": 4.125, "c": 11.169}, "sites": [["Y", "2a", 0, 0, 0], ["Y", "2b", 0.5, 0, 0.2871], ["Pt", "2a", 0, 0, 0.7466], ["Sb", "2b", 0.5, 0, 0.5703]], "relaxed_in": "r²SCAN+rVV10", "starting_structure": "a calculated one from the Alexandria database"}, "ground_state": {"method": "r²SCAN+rVV10", "program": "dft", "energy_above_hull_meV_per_atom": 93, "magnetic_order": "none"}, "notes_on_the_results": {"notes": ["The free electrons' plasma energy is 3.23 eV (2.7 along a, 4.3 along b and 2.3 along c). The plasmon is given for light polarised along b, where the crystal conducts best. That polarisation's ε₁ first rises through zero at 1.27 eV, but with an ε₂ of 9.1 that is too damped to count as a plasmon. The lowest zero that is sharp, or has little loss, is the plasmon at 13.71 eV.", "Up to 8 eV, the mean ε₂ of the transitions between bands has local peaks of 19 at 0.6 eV and 19 at 2.7 eV. For light polarised along b, the ε₂ of the transitions between bands is already over 1 at 0.3 eV, the lowest energy that is looked at, so no onset is given. A clear window, in which it stays under 1 just above the plasmon, is looked for only where the plasmon lies under 5 eV.", "At 633 nm, by axis, ε is 7.0 + 20i along a, 7.6 + 10i along b and 17 + 19i along c. Depending on the polarisation, it reflects 49% along a, 36% along b and 48% along c, a contrast of 13 points.", "Between 0.5 and 5 eV, a small sphere of it in water absorbs with its most prominent peak at 3.20 eV, where its cross-section for each volume is 31 μm² per μm³ and ε is −1.9 + 9.5i for the polarisation that absorbs most. By 5 eV that cross-section has risen further, to 47. The sphere's plasmon needs ε₁ near −3.5 and a small ε₂.", "From 0.88 eV to 0.95 eV the crystal is hyperbolic: ε₁ is negative for one polarisation and positive for another, and in both larger in size than ε₂. The loss matters least at 0.94 eV, where ε is 13 + 12i along a, −11 + 10i along b and 15 + 16i along c. Its lower end is set by the positive ε₁, and just beyond it ε is 15 + 15i along c. Its upper end is set by the negative ε₁, and just beyond it ε is −10 + 10i along b."]}, "run_times": {"this_property": ["r²SCAN+rVV10 single point with independent-particle optics (4 atoms, 576 k-points, 71 bands, k·p interpolation between the k-points): 88 s on 4 vCPUs (Intel Xeon)."]}}